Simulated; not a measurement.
{"formula": "Mn2CuZn9", "space_group": "P-1", "property": "magnetic ground state among collinear orders", "method": {"name": "r²SCAN", "program": "dft", "known_error": "On metals of V to Ni other than oxides and halides in our tests, it told rightly whether a magnet has a net moment or is an antiferromagnet in 82 of 96, made strong magnets' net moments 14% too large on average, and gave moments to 13 of 22 that have no magnetic order. Its competing phases and elements may have used any of our builds. Put on one zero, their energies agreed within 0.13 meV per atom in nine of ten, but about one magnetic run in fifty ended in another state."}, "notes": ["The moments are spins alone, and a site's is that within a sphere whose radius is about 0.4 of its atom's shortest bond.", "Plain r²SCAN's moments in the antiferromagnetic metals that we tested were about right where the measured ones are large, but 1 to 2 μB too high where those are about 2 μB or less. Plain r²SCAN also gives moments, small or large, to many metals that have no magnetic order."], "caution": "Some of these results are doubtful; see the notes after them.", "values": {"magnetic_order": "antiferromagnetic", "kind_of_order_is_decided_in_this_method": true, "net_moment_μB_per_formula_unit": 0.0, "site_moments_μB": {"Mn": [3.55, -3.55]}, "list_of_orders": [{"order": "the ground state's order (spins opposed in half of the Mn–Mn pairs at 2.73 Å, all at 5.37 Å, none at 5.41 Å and none at 5.98 Å)", "energy_meV_per_magnetic_atom": -45}, {"order": "spins opposed in half of the Mn–Mn pairs at 2.73 Å, none at 5.37 Å, all at 5.41 Å and none at 5.98 Å", "energy_meV_per_magnetic_atom": -44}, {"order": "spins opposed in all of the Mn–Mn pairs at 2.73 Å, all at 5.37 Å, all at 5.41 Å and none at 5.98 Å", "energy_meV_per_magnetic_atom": -42}, {"order": "spins opposed in half of the Mn–Mn pairs at 2.73 Å, none at 5.37 Å, all at 5.41 Å and all at 5.98 Å", "energy_meV_per_magnetic_atom": -22}, {"order": "parallel spins", "energy_meV_per_magnetic_atom": 0}]}, "structure": {"cell": {"a": 4.647, "b": 5.975, "c": 6.058, "alpha": 84.24, "beta": 83.1, "gamma": 83.53}, "sites": [["Mn", "2i", 0.2559, 0.9145, 0.5824], ["Cu", "1a", 0, 0, 0], ["Zn", "1h", 0.5, 0.5, 0.5], ["Zn", "2i", 0.0117, 0.3229, 0.6693], ["Zn", "2i", 0.2416, 0.2496, 0.2469], ["Zn", "2i", 0.2521, 0.5892, 0.9155], ["Zn", "2i", 0.4903, 0.8374, 0.1649]], "relaxed_in": "r²SCAN", "starting_structure": "a calculated one from the Alexandria database"}, "ground_state": {"method": "r²SCAN", "program": "dft", "energy_above_hull_meV_per_atom": 58}, "notes_on_the_results": {"notes": ["By their coarse meshes of k-points, the list's energies can be several meV off.", "Spins are opposed in all of the Mn–Mn pairs at 2.64 Å and in none at 2.74 Å. The spins form alternating (1 0 −2) layers, 2.4 Å apart.", "This is the lowest state found from 16 collinear starts. The list's distances and energies, per Mn, are from rougher runs with fewer k-points, on the structure relaxed from parallel spins. With the two compared states relaxed and with the full k-points, this state lies 60 meV per Mn below parallel spins. The list leaves out further states, from −19.7 up.", "By our own fit to the orders' energies, the couplings compete. So a non-collinear order, which this search leaves out, may be lower."]}}